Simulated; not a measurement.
{"step": "Al(CH3)F2* → Al(CH3)F* + F*", "face": "Rh(111)", "about": "Part of a network of reactions for the thermal atomic layer deposition of Rh on itself. The slab was cut from the crystal at rev-vdW-DF2's lattice (a = 3.811 Å), and is 6.6 Å thick, with its lowest 50% of atoms held. In rev-vdW-DF2's tests of this slab with Cl, CO and an adatom, a finer k-mesh than the energies' moved an energy of adsorption by up to 0.01 eV (0.6%), a wider cell (where the site was the same) by 0.04 eV (2.1%), and more held layers by 0.06 eV (3.0%), where the percentages are of those energies' mean size. The clean slab has no moment in rev-vdW-DF2, but r²SCAN+rVV10 has a magnetic state that is 3 meV an atom lower, which isn't used.", "method": "Plane-wave PAW DFT in our DFT code. rev-vdW-DF2 made the structures and vibrations, from starts that learned potentials proposed, and r²SCAN+rVV10, optB88-vdW and RPBE are single points on those structures. optB88-vdW is close kin to rev-vdW-DF2, so their agreement shows little, and RPBE has no dispersion, so it binds large fragments too weakly. A star marks what is adsorbed. Each fragment is alone in its cell on a clean face, where a film that grows is crowded and rough. Energies are electronic, with no zero-point energy unless they say so. The slab is Rh64, with its lowest 32 atoms held, in a cell of 1.01 nm² by 25 Å, with a dipole correction. Its k-mesh is 2×2 shifted for structures and 3×3 shifted for energies, which are extrapolated from a Gaussian smearing of 0.2 eV. Each energy had a search for lower electronic states. rev-vdW-DF2's also tested for a magnet, and the other methods have spin only where it found one. Wavenumbers are with the slab held still, so by the reduced mass the stretch of a bond to one of its atoms is too low, by up to about half where that atom is much the lighter. Reactants and products are each at their lowest found, and apart, from runs that aren't among those timed here. Free molecules and solids were relaxed in rev-vdW-DF2 too, in cells and meshes of their own, and each method has one cutoff for them and the slab. Atoms count as bonded within 1.22 times the sum of their covalent radii plus 0.1 Å, and hollows of different stacking aren't told apart.", "search": "The learned potential PET-MAD began 18 scans and 40 guesses with the bonds half made, and refined the lowest, which it also tried at 24 other places. Another learned potential climbed from 32 copies of the lowest tops. DFT tried 3 of the lowest paths, and a lower one may exist. Moves between sites and conformers are taken to be faster than the step. One calculator jumped between all these structures, which is the likely cause of any warning on its trajectory's energy.", "known_errors": ["Against 15 barriers of small molecules on Ru, Rh, Ir and NiAl, derived from measurements (three are those of functionals that match molecular beams, one of them RPBE), the mean absolute error was 0.41 eV (46% of the mean size) in rev-vdW-DF2, 0.50 (55%) in r²SCAN+rVV10, 0.35 (39%) in optB88-vdW and 0.16 (18%) in RPBE. On average rev-vdW-DF2 put the 7 from the gas 0.56 eV (77%) too low, the 5 splittings on the surface 0.29 eV (31%) too low and the 3 recombinations 0.28 eV (22%) too high. In rev-vdW-DF2, 29 differences between them of over 0.2 eV (0.87 on average) were 58% off, and 86% had the right sign. So rev-vdW-DF2 missed our pass mark (0.2 eV and 25%, with differences under 50% off and 85% right in sign). RPBE met it. Trends between faces are barely tested. No measured case had a halogen, a precursor or a large ligand, or was on Mo or a silicide.", "In all 26 whole reactions that were checked against tabulated enthalpies (of metal halides, carbonyls and RuO₄), all four methods put the way from the gaseous precursor to the film too far uphill, by a mean 1.6 to 1.9 eV a molecule (47% to 57% of the mean size). Their spread doesn't show this error, and how it's shared among the steps is unknown.", "A random 162 steps were searched again on PET-MAD alone, about three times as hard and from another seed. In rev-vdW-DF2 its top was over 0.1 eV lower (about 14% of a typical barrier) in 24, and that much higher in 11. Only 10 of the lower ones were converged saddles that lead to the products, and those were at most 0.5 eV lower.", "As a test of the program alone, VASP made r²SCAN+rVV10 single points on the same structures for 1099 steps of smaller fragments without spin. Its barriers differed from our DFT code's by a mean 0.004 eV (0.6% of their mean size), and by at most 0.03."], "outcome": "The top is a saddle that was converged on DFT's forces, with a negative curvature along its mode. DFT relaxations from its two sides gave the structures before and after it. Those could stop at 0.05 eV/Å, so either may be a shelf and no true minimum.", "top_above_the_reactants_eV": {"rev-vdW-DF2": 1.14, "r²SCAN+rVV10": 1.17, "optB88-vdW": 1.18, "RPBE": 1.17, "range": "0.04 eV, 3% of their mean size (0.04 eV without RPBE)"}, "top_above_the_free_molecule_eV": {"rev-vdW-DF2": -0.04, "r²SCAN+rVV10": -0.43, "optB88-vdW": -0.07, "RPBE": 0.8, "range": "1.23 eV, 367% of their mean size (0.39 eV without RPBE)", "signs": "differ, but only by RPBE's"}, "reaction_energy_eV": {"rev-vdW-DF2": 0.78, "r²SCAN+rVV10": 0.73, "optB88-vdW": 0.89, "RPBE": 0.98, "range": "0.25 eV, 30% of their mean size (0.16 eV without RPBE)", "signs": "agree"}, "rates": {"about": "By transition-state theory, at kT/h over the highest in free energy of the top and the two sides, with no tunnelling, diffusion or count of equivalent paths. Where two fragments meet, a constant is per site, and is to be multiplied by both coverages. The adsorbate's atoms vibrate harmonically on a rigid slab, with imaginary modes and those under 50 cm⁻¹ raised to that, which understates the entropy of what is loosely bound.", "°C": [200, 300, 400], "forward": {"rev-vdW-DF2_zero_point_change_to_the_top_eV": -0.04, "rev-vdW-DF2_prefactor_over_the_top_at_300_°C_per_s": "1.7e+13", "log10_rate_constant_per_s": {"rev-vdW-DF2": [1.4, 3.5, 5.0], "r²SCAN+rVV10": [1.1, 3.2, 4.8], "optB88-vdW": [1.0, 3.2, 4.7], "RPBE": [1.1, 3.3, 4.8], "range": [0.4, 0.3, 0.3], "range_without_RPBE": [0.4, 0.3, 0.3]}}, "backward": {"rev-vdW-DF2_zero_point_change_to_the_top_eV": -0.01, "rev-vdW-DF2_prefactor_over_the_top_at_300_°C_per_s": "2.0e+13", "log10_rate_constant_per_s": {"rev-vdW-DF2": [9.5, 10.2, 10.7], "r²SCAN+rVV10": [8.7, 9.5, 10.1], "optB88-vdW": [10.3, 10.9, 11.3], "RPBE": [11.3, 11.7, 12.0], "range": [2.6, 2.2, 1.9], "range_without_RPBE": [1.6, 1.4, 1.2]}}, "from_the_gas": {"about": "Of an ideal gas that is trapped at every collision, and then either leaves or takes this step, on 15 sites a nm².", "collisions_per_site_and_s_at_10_Pa": [9000.0, 8200.0, 7600.0], "log10_chance_per_collision": {"rev-vdW-DF2": [-3.3, -3.3, -3.2], "r²SCAN+rVV10": [-0.1, -0.2, -0.4], "optB88-vdW": [-3.0, -3.0, -3.0], "RPBE": [-12.3, -10.7, -9.5], "range": [12.2, 10.5, 9.1], "range_without_RPBE": [3.2, 3.1, 2.8]}}}, "in_rev-vdW-DF2": {"apart": {"Al(CH3)F2*": "Al to 3 Rh; F to 1 Rh (×2)", "Al(CH3)F*": "Al to 3 Rh; C to 1 Rh", "F*": "F to 3 Rh"}, "along_the_path": {"before": {"eV_against_the_top_on_the_structures_mesh": -1.1, "parting_Al1–F7_Å": 1.74, "bonded": "Al to 3 Rh; F to 1 Rh (×2)"}, "top": {"eV_against_the_top_on_the_structures_mesh": 0.0, "parting_Al1–F7_Å": 2.87, "bonded": "Al to 3 Rh; F to 2 Rh"}, "after": {"eV_against_the_top_on_the_structures_mesh": -0.01, "parting_Al1–F7_Å": 3.2, "bonded": "Al to 3 Rh; F to 3 Rh"}}, "at_the_top": {"bonds_to_the_slab_Å": {"Al1–Rh(s)": [2.5, 2.58, 2.9], "F7–Rh(s)": [2.15, 2.22]}, "own_bonds_Å": {"Al1–C2": 1.95, "C2–H3": 1.1, "C2–H4": 1.1, "C2–H5": 1.1, "Al1–F6": 1.72}, "bader_charge_e": 0.06, "bader_charges_e": {"Al1": 2.19, "C2": -0.71, "H3": 0.01, "H4": 0.01, "H5": 0.02, "F6": -0.85, "F7": -0.63}, "work_function_eV": {"clean": 5.43, "with_it": 5.51}, "d_band_centre_of_the_bonded_atoms_when_clean_eV": -1.77, "largest_move_of_a_slab_atom_Å": 0.06, "wavenumbers_cm-1": "26 44 51 63 84 94 108 151 157 262 337 586 637 663 693 1155 1385 1392 2936 3020 3026", "structure_Å": "Al1 0.00 0.00 2.14; C2 1.06 0.52 3.69; H3 1.70 -0.32 4.02; H4 1.71 1.37 3.45; H5 0.40 0.80 4.53; F6 -1.55 -0.69 2.45; F7 -0.84 2.72 1.75; Rh(s) -1.77 -0.91 0.04; Rh(s) 0.98 -0.91 0.02; Rh(s) -0.42 1.46 0.06; Rh(s) -1.78 3.78 0.03"}}, "notes": ["No barrier was sought between the gas and its adsorbed state."], "doubts": ["Some of these results are doubtful; see the notes after them."], "notes_on_the_results": {"doubts": ["On a rigid slab the saddle has no imaginary mode, so its lowest one is left out of the rates."]}, "run_times": ["a search for a fragment's poses with the learned potential PET-MAD (71 atoms): 465 s on 16 vCPUs (AMD EPYC).", "a search for a step's saddles with the learned potential PET-MAD (71 atoms): 1,160 s on 16 vCPUs (AMD EPYC).", "rev-vdW-DF2 search for a saddle and its ends in our DFT code, with the learned potential PET-MAD choosing the steps (71 atoms): 969 s on 16 vCPUs (AMD EPYC).", "rev-vdW-DF2 relaxation of a slab in our DFT code (64 atoms): 27 s on 16 vCPUs (AMD EPYC).", "rev-vdW-DF2 single point on a slab in our DFT code, with a search for lower electronic states, 3 runs (64 to 71 atoms): 18 to 750 s each on 16 vCPUs (AMD EPYC, Intel Xeon).", "r²SCAN+rVV10 single point on a slab in our DFT code, with a search for lower electronic states, 2 runs (64 to 71 atoms): 101 to 167 s each on 16 vCPUs (AMD EPYC).", "optB88-vdW single point on a slab in our DFT code, with a search for lower electronic states, 2 runs (64 to 71 atoms): 40 to 74 s each on 16 vCPUs (AMD EPYC).", "RPBE single point on a slab in our DFT code, with a search for lower electronic states, 2 runs (64 to 71 atoms): 29 to 44 s each on 16 vCPUs (AMD EPYC).", "searches for saddles and their ends with a learned potential, and not DFT (71 atoms): 35 s on one shared H100.", "rev-vdW-DF2 force constants of an adsorbate by finite differences in our DFT code, 2 runs (71 atoms): 225 to 449 s each on 16 vCPUs (AMD EPYC)."]}